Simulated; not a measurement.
{"formula": "Tl3PbPu2Te6", "space_group": "C2/m", "property": "relaxed structure and formation energy", "method": {"name": "r²SCAN+rVV10", "program": "dft", "known_error": "On compounds of Pa to Cm in our tests, with or without rVV10, it missed over 50 measured formation enthalpies by 0.07 to 0.08 eV per atom and 147 volumes by 2.2% on average."}, "notes": ["A learned potential took the relaxation's first steps, and DFT finished it. No distortion of lower symmetry was looked for, except any that an order of spins or orbitals brings, so the crystal may be unstable against one.", "The values with spin–orbit coupling rest on a further run, with no atom moved and the spins started along c. All the others leave it out. With Pa to Cm we haven't tested the coupling's effect on the formation energy against measurement, and it can differ much between functionals and between programs.", "The hull is built from a list of measured and predicted phases of these elements, in the same method. Most of those were relaxed by a learned potential and then loosely by DFT, which in a few left the potential's cell as it was.", "In our tests the cohesive energies of Th to Cm missed by up to 1 eV per atom.", "Without spin–orbit coupling, which lowers free atoms of Tl, Pb, Bi and Po, the cohesive energy is too high.", "The density takes Pu's mass number as 244.", "A label such as Tl1 counts that element's sites, in the structure's order.", "The formation energy is relative to hcp Tl, fcc Pb, distorted δ-Pu (not its usual form, antiferromagnetic in r²SCAN+rVV10, unlike the real metal) and trigonal Te.", "Our list of phases has no other structure of this formula, so none was compared.", "A partly filled 5f shell has several states in r²SCAN, and a calculation can end in one that is up to 0.1 eV per atom above the lowest, with another gap and another ranking of the magnetic orders. In our tests, r²SCAN's volumes for metals with moments on plutonium ran from 6% too small to 10% too large.", "The moments on plutonium are the spins alone, without the orbital moment, which opposes the spin and is usually as large or larger. The real moments on plutonium, and their order, may be quite different, and in many such metals they vanish. With five 5f electrons plutonium's real moment is about 1 μB at most, and with six it is zero, so a larger spin here doesn't mean a larger real moment.", "Plutonium has no stable isotope, so this crystal is radioactive.", "r²SCAN+rVV10 can give a metal moments that are too large, or that the real one lacks, and can choose the wrong order."], "caution": "Some of these results are doubtful; see the notes after them.", "structure": {"cell": {"a": 7.916, "b": 13.467, "c": 8.331, "beta": 107.81}, "sites": [["Tl", "2a", 0, 0, 0], ["Tl", "4g", 0, 0.3386, 0], ["Pb", "2d", 0, 0.5, 0.5], ["Pu", "4h", 0, 0.1677, 0.5], ["Te", "4i", 0.225, 0, 0.7178], ["Te", "8j", 0.2493, 0.3256, 0.7234]], "relaxed_in": "r²SCAN+rVV10", "before_relaxation": {"source": "a calculated one from the Alexandria database", "space_group": "C2/m", "cell": {"a": 7.891, "b": 13.62, "c": 8.46, "beta": 107.92}, "sites": [["Tl", "2a", 0, 0, 0], ["Tl", "4g", 0, 0.3382, 0], ["Pb", "2d", 0, 0.5, 0.5], ["Pu", "4h", 0, 0.1678, 0.5], ["Te", "4i", 0.2188, 0, 0.7132], ["Te", "8j", 0.2491, 0.3243, 0.7194]]}}, "values": {"formation_energy_eV_per_atom": -0.819, "energy_above_hull_meV_per_atom": 11, "cohesive_energy_eV_per_atom": 3.53, "band_gap_eV": 0.0, "states_at_fermi_level_per_eV_per_atom": 0.35, "unenhanced_sommerfeld_coefficient_mJ_per_K2_per_mol_of_atoms": 0.82, "density_g_per_cm3": 8.15, "volume_Å3_per_atom": 35.23, "magnetic_order": "antiferromagnetic", "kind_of_order_is_decided_in_this_method": true, "net_moment_μB_per_formula_unit": 0.0, "formation_energy_with_spin_orbit_eV_per_atom": -0.77, "band_gap_with_spin_orbit_eV": 0.0, "states_at_fermi_level_with_spin_orbit_per_eV_per_atom": 0.43, "dimensions_of_bonding": 3, "is_polar": false, "nearest_neighbours_Å": {"Pu–Te": 3.1, "Pb–Te": 3.23, "Tl–Te": 3.36}, "neighbours": {"Tl1": "6 Te (2 at 3.36 and 4 at 3.46 Å) [TlTe₆ octahedron, angles 82 to 98°]", "Tl2": "6 Te (2 at 3.37, 2 at 3.44 and 2 at 3.47 Å) [TlTe₆ octahedron, angles 80 to 102°]", "Pb": "6 Te (2 at 3.23 and 4 at 3.26 Å) [PbTe₆ octahedron, angles 86 to 94°]", "Pu": "6 Te (4 at 3.10 and 2 at 3.11 Å) [PuTe₆ octahedron, angles 86 to 94°]", "Te1": "2 Pu at 3.10 Å, 1 Pb at 3.23 Å and 3 Tl (1 at 3.36 and 2 at 3.44 Å)", "Te2": "2 Pu at 3.10 and 3.11 Å, 1 Pb at 3.26 Å and 3 Tl (1 at 3.37, 1 at 3.46 and 1 at 3.47 Å)"}, "lowest_mixture_of_other_formulas": [{"formula": "Tl4PbTe3", "space_group": "I4/mcm", "share_of_atoms": 0.333, "formation_energy_eV_per_atom": -0.394, "structure_is_from": "the Materials Project"}, {"formula": "TlPuTe2", "space_group": "R-3m", "share_of_atoms": 0.333, "formation_energy_eV_per_atom": -1.043, "structure_is_from": "Alexandria"}, {"formula": "PuTe2", "space_group": "P4/nmm", "share_of_atoms": 0.25, "formation_energy_eV_per_atom": -1.239, "structure_is_from": "the Materials Project"}, {"formula": "PbTe", "space_group": "Fm-3m", "share_of_atoms": 0.083, "formation_energy_eV_per_atom": -0.489, "structure_is_from": "the Materials Project"}], "energy_above_that_mixture_meV_per_atom": 11}, "notes_on_the_results": {"notes": ["The states at the Fermi level are averaged over about 0.1 eV. Its bands overlap so little that this average may be what gives it most of them, so they and the Sommerfeld coefficient are only rough.", "Through its 6 Te, each Tl shares edges with 6 Tl, 2 Pb and 4 Pu, and corners with 2 Pb and 4 Pu. Through its 6 Te, Pb shares edges with 6 Tl and 6 Pu, and corners with 6 Tl. Through its 6 Te, Pu shares edges with 6 Tl, 3 Pb and 3 Pu, and corners with 6 Tl.", "Any gap is under 0.05 eV, as the valence and conduction bands touch or nearly do. They are at most 0.03 eV apart. DFT can miss strong correlation in the 5f bands of plutonium, so the real states at the Fermi level may be quite different."]}, "run_times": {"relaxation_and_ground_state": ["The learned potential PET-OMat, first guess at the structure, which DFT may not use (12 atoms): 14 s on 4 vCPUs (AMD EPYC).", "r²SCAN+rVV10 single point (12 atoms, 3×3×3 k-mesh, spin-polarised): 3.9 min on 4 vCPUs (Intel Xeon).", "r²SCAN+rVV10 single point, 15 runs (spin-polarised, light settings): from 2.1 min (12 atoms, 5×5×5 k-mesh) to 16 min (24 atoms, 64 k-points) on 16 vCPUs (Intel Xeon), summing to 71 min.", "r²SCAN+rVV10 single point (24 atoms, 72 k-points, spin-polarised, light settings): 12 min on 32 vCPUs (Intel Xeon).", "r²SCAN+rVV10 relaxation, with its SCF unconverged, 3 runs (spin-polarised): from 6.9 min (12 atoms, 45 k-points) to 20 min (24 atoms, 120 k-points) on 16 vCPUs (Intel Xeon), summing to 44 min.", "r²SCAN+rVV10 relaxation, 3 runs (12 atoms, spin-polarised): from 9.5 min (100 k-points, 9 steps) to 15 min (45 k-points, 6 steps) on 16 vCPUs (Intel Xeon), summing to 35 min.", "r²SCAN+rVV10 relaxation, 2 runs (24 atoms, spin-polarised): 42 min (50 k-points, 5 steps) and 74 min (120 k-points, 2 steps) on 32 vCPUs (Intel Xeon).", "r²SCAN+rVV10 single point with band energies, with its SCF unconverged (24 atoms, 120 k-points, bands at 101 k-points, spin-polarised): 39 min on 16 vCPUs (Intel Xeon).", "r²SCAN+rVV10 single point with band energies (24 atoms, 120 k-points, bands at 101 k-points, spin-polarised): 30 min on 32 vCPUs (Intel Xeon).", "r²SCAN+rVV10 single point with density of states (24 atoms, 30 k-points, 240-point k-mesh for the density of states, spin-polarised): 26 min on 16 vCPUs (Intel Xeon).", "r²SCAN+rVV10+SOC single point with density of states, with its SCF unconverged (24 atoms, 30 k-points, 240-point k-mesh for the density of states): 62 min on 16 vCPUs (Intel Xeon).", "r²SCAN+rVV10+SOC single point with density of states (24 atoms, 30 k-points, 240-point k-mesh for the density of states): 3.9 h on 32 vCPUs (Intel Xeon).", "Together these used 285 vCPU-hours."]}}